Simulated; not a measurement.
{"formula": "Sc6CuIn3", "space_group": "P2_1/m", "property": "relaxed structure and formation energy", "method": {"name": "r²SCAN", "program": "dft", "known_error": "On alloys and other crystals with few anions or none in our tests, it missed measured formation enthalpies by 0.05 eV per atom and volumes by 1.5% on average. Its competing phases and elements may have used any of our builds. Put on one zero, their energies agreed within 0.13 meV per atom in nine of ten, but about one magnetic run in fifty ended in another state."}, "notes": ["The hull is built from a list of measured and predicted phases of these elements, in the same method. Most of those were relaxed by a learned potential and then loosely by DFT, which in a few left the potential's cell as it was.", "In our tests the cohesive energies of 22 transition metals missed by 0.4 eV per atom on average, and a compound carries its elements' errors in proportion.", "The states at the Fermi level are averaged over about 0.1 eV.", "A label such as Sc1 counts that element's sites, in the structure's order.", "The formation energy is relative to hcp Sc (ferromagnetic in r²SCAN, unlike the real metal; the moments lower that metal by about 40 meV per Sc atom), fcc Cu and tetragonal In.", "Our list of phases has no other structure of this formula, so none was compared.", "r²SCAN can give a metal moments that are too large, or that the real one lacks, and can choose the wrong order."], "values": {"formation_energy_eV_per_atom": -0.382, "energy_above_hull_meV_per_atom": 81, "cohesive_energy_eV_per_atom": 3.91, "band_gap_eV": 0.0, "states_at_fermi_level_per_eV_per_atom": 0.63, "unenhanced_sommerfeld_coefficient_mJ_per_K2_per_mol_of_atoms": 1.49, "density_g_per_cm3": 5.17, "volume_Å3_per_atom": 21.76, "magnetic_order": "antiferromagnetic", "kind_of_order_is_decided_in_this_method": true, "net_moment_μB_per_formula_unit": 0.0, "dimensions_of_bonding": 3, "is_polar": false, "nearest_neighbours_Å": {"Sc–Cu": 2.63, "Sc–In": 2.91, "Sc–Sc": 3.1}, "neighbours": {"Sc1": "7 In at 3.01 to 3.29 Å and 5 Sc at 3.17 to 3.56 Å", "Sc2": "3 Cu (1 at 2.88 and 2 at 2.97 Å), 4 In (1 at 2.98, 1 at 3.18 and 2 at 3.31 Å) and 6 Sc at 3.12 to 3.40 Å", "Sc3": "8 Sc at 3.10 to 3.33 Å and 4 In (2 at 3.12, 1 at 3.16 and 1 at 3.41 Å)", "Sc4": "1 Cu at 2.63 Å, 4 In (1 at 2.91, 2 at 3.01 and 1 at 3.21 Å) and 7 Sc at 3.10 to 3.51 Å [anticuboctahedron]", "Sc5": "3 Cu (2 at 2.89 and 1 at 3.08 Å), 4 In (1 at 3.11, 2 at 3.15 and 1 at 3.56 Å) and 7 Sc at 3.12 to 3.56 Å", "Sc6": "1 Cu at 2.66 Å, 5 In at 2.99 to 3.15 Å and 5 Sc (2 at 3.13, 2 at 3.29 and 1 at 3.51 Å)", "Cu": "8 Sc at 2.63 to 3.08 Å", "In1": "8 Sc at 2.91 to 3.15 Å and 3 In (2 at 3.26 and 1 at 3.43 Å)", "In2": "11 Sc at 3.01 to 3.56 Å and 1 In at 3.43 Å [anticuboctahedron]", "In3": "9 Sc at 2.99 to 3.41 Å and 2 In at 3.26 Å"}, "shortest_distances_of_other_pairs_Å": {"Cu–In": 3.45, "Cu–Cu": 3.69}, "lowest_mixture_of_other_formulas": [{"formula": "Sc2In", "space_group": "P6_3/mmc", "share_of_atoms": 0.75, "formation_energy_eV_per_atom": -0.477, "structure_is_from": "the Materials Project"}, {"formula": "Sc2Cu2In", "space_group": "P4/mbm", "share_of_atoms": 0.25, "formation_energy_eV_per_atom": -0.419, "structure_is_from": "the Materials Project"}], "energy_above_that_mixture_meV_per_atom": 81}, "structure": {"cell": {"a": 8.556, "b": 4.942, "c": 10.801, "beta": 107.67}, "sites": [["Sc", "2e", 0.0416, 0.25, 0.4178], ["Sc", "2e", 0.2808, 0.25, 0.0079], ["Sc", "2e", 0.3627, 0.25, 0.3296], ["Sc", "2e", 0.4078, 0.25, 0.63], ["Sc", "2e", 0.6452, 0.25, 0.1837], ["Sc", "2e", 0.8175, 0.25, 0.8287], ["Cu", "2e", 0.5359, 0.25, 0.8845], ["In", "2e", 0.121, 0.25, 0.7218], ["In", "2e", 0.7219, 0.25, 0.5263], ["In", "2e", 0.9754, 0.25, 0.1181]], "relaxed_in": "r²SCAN", "before_relaxation": {"source": "a guess, made by putting other elements into a known structure and scaling its cell", "space_group": "P2_1/m", "cell": {"a": 8.575, "b": 4.958, "c": 10.96, "beta": 109.74}, "sites": [["Sc", "2e", 0.0385, 0.25, 0.4203], ["Sc", "2e", 0.261, 0.25, 0.0057], ["Sc", "2e", 0.3596, 0.25, 0.3365], ["Sc", "2e", 0.3999, 0.25, 0.6354], ["Sc", "2e", 0.6555, 0.25, 0.1919], ["Sc", "2e", 0.8282, 0.25, 0.8357], ["Cu", "2e", 0.5391, 0.25, 0.9029], ["In", "2e", 0.1053, 0.25, 0.7197], ["In", "2e", 0.7292, 0.25, 0.5291], ["In", "2e", 0.9742, 0.25, 0.1278]]}}, "notes_on_the_results": {"notes": ["DFT reaches this structure both by itself and after a learned potential has taken the relaxation's first steps. No distortion of lower symmetry was looked for, except any that an order of spins or orbitals brings, so the crystal may be unstable against one."]}, "run_times": {"relaxation_and_ground_state": ["The learned potential PET-MAD, first guess at the structure, which DFT may not use (20 atoms): 11 s on 4 vCPUs (Intel Xeon).", "r²SCAN single point, 2 runs (20 atoms, 24 k-points, spin-polarised): 36 to 57 s each on 4 vCPUs (Intel Xeon).", "r²SCAN single point, 43 runs: from 19 s (20 atoms, 120 k-points, spin-polarised, light settings) to 7.1 min (40 atoms, 60 k-points, spin-polarised, light settings) on 16 vCPUs, summing to 77 min.", "r²SCAN relaxation, 2 runs (20 atoms, spin-polarised, 6 steps): 54 s (36 k-points) and 1.7 min (96 k-points) on 16 vCPUs (Intel Xeon).", "r²SCAN single point, 5 runs (20 atoms, 120 k-points, spin-polarised, light settings): 5.3 to 12 min each on 16 vCPUs (Intel Xeon), summing to 41 min.", "r²SCAN single point with band energies (40 atoms, 100 k-points, bands at 96 k-points, spin-polarised): 4.0 min on 16 vCPUs (Intel Xeon).", "Together these used 33 vCPU-hours."]}}